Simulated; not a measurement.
{"formula": "V3Pd", "space_group": "Pm-3n", "property": "a calculation that gave no result", "of": {"calculation": "the phonons' Boltzmann equation", "settings": {"functional": "r2SCAN", "temperature": 300, "grain": 100}}, "method": {"name": "the phonons' Boltzmann equation, for the crystal as relaxed in r²SCAN", "program": "dft"}, "notes": ["The remaining notes are on the crystal's structure and ground state.", "r²SCAN can give a metal moments that are too large, or that the real one lacks, and can choose the wrong order."], "caution": "The crystal's structure or ground state is in some doubt; see the notes after the results.", "structure": {"cell": {"a": 4.799}, "sites": [["V", "6c", 0.25, 0, 0.5], ["Pd", "2a", 0, 0, 0]], "relaxed_in": "r²SCAN", "starting_structure": "a measured one from the Crystallography Open Database"}, "ground_state": {"method": "r²SCAN", "program": "dft", "energy_above_hull_meV_per_atom": 4, "magnetic_order": "antiferromagnetic"}, "notes_on_the_results": {"notes": ["The conductivity isn't settled, since in 2 of the first 2 pairs of displaced supercells the electrons settled with other magnetic moments than the crystal's at rest. The supercells have other k-points and another smearing than the ground state, which can change a metal's moments too.", "The remaining notes are on the crystal's structure and ground state.", "Learned potentials relaxed some other structures of this formula and put them higher, and DFT didn't calculate them, so one may still be lower."]}, "run_times": {"this_calculation": ["Drawing of randomly displaced supercells: 1 s on 4 vCPUs (AMD EPYC).", "r²SCAN single point, 2 runs (40 atoms, 25 k-points, spin-polarised): 15 to 19 min each on 32 vCPUs (AMD EPYC).", "r²SCAN single point, 2 runs (24 atoms, 60 k-points, spin-polarised): 11 to 29 min each on 16 vCPUs.", "Together these used 29 vCPU-hours."]}}